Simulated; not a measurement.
{"formula": "Zn2TeSe", "space_group": "Cm", "property": "surface energy and band edges", "of": {"face": "(1 1 -3)", "terminations": ["Zn2TeSe, with Zn2TeSe at 2.07 Å beneath it as cut", "Zn2TeSe, with Zn2TeSe at 2.07 Å beneath it as cut"]}, "method": {"name": "r²SCAN+rVV10 on a slab, with HSE06 for the band edges that are marked so", "program": "dft", "known_error": "In our tests on ten faces, ionisation energies were on average 0.4 eV off in HSE06 and 0.8 in r²SCAN, and up to 1.1 and 1.7 too low (MgO), and seven faces' affinities 0.3 and 0.4 eV off on average, and up to 0.9 and 1.2; the surface energy is untested."}, "notes": ["The cut breaks 4.1 Zn–Se (2.44 to 2.48 Å) and 4.1 Zn–Te (2.60 to 2.63 Å) bonds per nm², for the two new faces together.", "The slab's two sides end in the same planes, but their atoms may lie differently, so its energy and stress are their means, and any pair of numbers has one for each.", "The slab is bare and stoichiometric. A learned potential (PET-OMat) chose its cut and starting positions, from which r²SCAN+rVV10 relaxed it, with its middle held. A reconstruction may have been missed.", "The remaining notes are on the crystal's structure and ground state.", "The gap in r²SCAN+rVV10 is typically 20 to 30% too narrow, by our tests.", "With spin–orbit coupling a gap in r²SCAN+rVV10 is usually too narrow, so it needn't be nearer the real one than the gap without."], "structure": {"cell": {"a": 13.736, "b": 4.154, "c": 7.17, "beta": 100.22}, "sites": [["Zn", "2a", 0, 0, 0], ["Zn", "2a", 0.2363, 0, 0.7482], ["Zn", "2a", 0.4827, 0, 0.4668], ["Zn", "2a", 0.7463, 0, 0.2215], ["Te", "2a", 0.4301, 0, 0.8009], ["Te", "2a", 0.6761, 0, 0.54], ["Se", "2a", 0.1819, 0, 0.0543], ["Se", "2a", 0.9276, 0, 0.2906]], "relaxed_in": "r²SCAN+rVV10", "starting_structure": "a calculated one from the Alexandria database", "slab": {"atoms": 64, "thickness_A": 16.6, "surface_cell": {"a": 7.18, "b": 13.75, "gamma": 80.2}}}, "values": {"mean_surface_energy_J_per_m2": 0.47, "ionisation_energy_eV": [5.49, 5.48], "electron_affinity_eV": [3.9, 3.89], "ionisation_energy_hse06_eV": [5.76, 5.75], "electron_affinity_hse06_eV": [3.66, 3.64], "mean_tensile_surface_stress_averaged_over_directions_N_per_m": 0.3, "outer_atoms_move_out_from_slab_middle_A": [{"Zn": {"least": -0.61, "greatest": -0.41}, "Se": 0.1, "Te": 0.26}, {"Zn": -0.51, "Se": 0.09, "Te": 0.27}]}, "ground_state": {"method": "r²SCAN+rVV10", "program": "dft", "energy_above_hull_meV_per_atom": 18, "magnetic_order": "none"}, "notes_on_the_results": {"notes": ["The values leave out spin–orbit coupling, which takes the crystal's gap from 1.59 to 1.42 eV, and can move both band edges."]}, "run_times": {"this_property": ["The learned potential PET-OMat, first guess at the structure, which DFT may not use (8 atoms): 9 s on 4 vCPUs (Intel Xeon).", "The learned potential PET-OMat, screening and relaxations of candidate slabs, 4 runs (at most 128 atoms): from 37 s (1 face) to 2.4 min (15 faces) on 16 vCPUs, summing to 5.2 min.", "r²SCAN+rVV10 relaxation in a fixed cell, 8 runs (cell with vacuum): from 29 s (40 atoms, 4 k-points, 4 steps) to 1.7 min (64 atoms, 6 k-points, 5 steps) on 16 vCPUs (AMD EPYC), summing to 7.9 min.", "r²SCAN+rVV10 single point, 20 runs: from 12 s (40 atoms, 2 k-points, cell with vacuum) to 2.9 min (32 atoms, 84 k-points, cell with vacuum) on 16 vCPUs (AMD EPYC), summing to 18 min.", "r²SCAN+rVV10 single point, 5 runs: from 14 s (8 atoms, 72 k-points) to 39 s (40 atoms, 2 k-points, cell with vacuum) on 4 vCPUs (AMD EPYC), summing to 1.9 min.", "r²SCAN+rVV10 single point with band energies, 4 runs (64 atoms, cell with vacuum): from 2.1 min (6 k-points, bands at 17 k-points) to 4.0 min (14 k-points, bands at 15 k-points) on 16 vCPUs (AMD EPYC), summing to 10 min.", "r²SCAN+rVV10 single point with band energies, 2 runs (8 atoms, bands at 1 k-point): 9 s (36 k-points) and 11 s (64 k-points) on 4 vCPUs (AMD EPYC).", "HSE06 single point with band energies (8 atoms, 64 k-points, bands at 1 k-point): 33 s on 16 vCPUs (AMD EPYC).", "HSE06 single point, 4 runs (40 atoms, cell with vacuum): from 5.5 min (2 k-points) to 39 min (4 k-points) on 16 vCPUs (AMD EPYC), summing to 70 min.", "Together these used 30 vCPU-hours.", "These runs were for 6 cuts of its faces together."]}}